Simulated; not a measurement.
{"formula": "SrCaZnSbAs", "space_group": "Cmc2_1", "property": "relaxed structure and formation energy", "method": {"name": "r²SCAN+rVV10", "program": "dft", "known_error": "On compounds with a large volume per atom in our tests, it missed measured formation enthalpies by 0.06 eV per atom and volumes by 1.7% on average. Its competing phases and elements may have used any of our builds. Put on one zero, their energies agreed within 0.13 meV per atom in nine of ten, but about one magnetic run in fifty ended in another state."}, "notes": ["A learned potential took the relaxation's first steps, and DFT finished it. No distortion of lower symmetry was looked for, except any that an order of spins or orbitals brings, so the crystal may be unstable against one.", "The values with spin–orbit coupling rest on a further run, with no atom moved. All the others leave it out.", "The hull is built from a list of measured and predicted phases of these elements, in the same method. Most of those were relaxed by a learned potential and then loosely by DFT, which in a few left the potential's cell as it was.", "Our list of phases has no other structure of this formula, so none was compared.", "Without spin–orbit coupling, a narrow gap in r²SCAN+rVV10 of a compound of Sb, Te, Hg or Tl can be too wide as well as too narrow.", "With spin–orbit coupling a gap in r²SCAN+rVV10 is usually too narrow, so it needn't be nearer the real one than the gap without."], "values": {"formation_energy_eV_per_atom": -1.106, "energy_above_hull_meV_per_atom": 0, "cohesive_energy_eV_per_atom": 3.45, "band_gap_eV": 0.73, "gap_is_direct": false, "least_direct_gap_eV": 1.04, "density_g_per_cm3": 4.83, "volume_Å3_per_atom": 26.79, "magnetic_order": "none", "formation_energy_with_spin_orbit_eV_per_atom": -1.106, "band_gap_with_spin_orbit_eV": 0.6, "least_direct_gap_with_spin_orbit_eV": 0.91, "dimensions_of_bonding": 3, "is_polar": true, "nearest_neighbours_Å": {"Zn–As": 2.63, "Zn–Sb": 2.68, "Ca–As": 2.97, "Sr–As": 3.23}, "neighbours": {"Sr": "2 As at 3.23 Å, 4 Sb (2 at 3.32, 1 at 3.41 and 1 at 3.63 Å) and 1 Ca at 3.61 Å", "Ca": "4 As (2 at 2.97 and 2 at 3.04 Å), 2 Zn at 3.06 Å and 1 Sb at 3.09 Å [CaAs₄, all to one side, with angles of 84, 93, 96 and 166°; 1 more Sb at 3.64 Å]", "Zn": "2 As at 2.63 and 2.70 Å, 2 Sb at 2.68 Å and 2 Ca at 3.06 Å", "Sb": "2 Zn at 2.68 Å (111° apart), 1 Ca at 3.09 Å and 4 Sr (2 at 3.32, 1 at 3.41 and 1 at 3.63 Å) [1 more Ca at 3.64 Å]", "As": "2 Zn at 2.63 and 2.70 Å, 4 Ca (2 at 2.97 and 2 at 3.04 Å) and 2 Sr at 3.23 Å"}, "shortest_distances_of_other_pairs_Å": {"Ca–Ca": 3.54, "Sr–Zn": 3.89}, "lowest_mixture_of_other_formulas": [{"formula": "SrCaZnAs2", "space_group": "Cmc2_1", "share_of_atoms": 0.5, "formation_energy_eV_per_atom": -1.191, "structure_is_by_analogy": true}, {"formula": "SrCaZnSb2", "space_group": "Cmc2_1", "share_of_atoms": 0.5, "formation_energy_eV_per_atom": -1.009, "structure_is_from": "OQMD"}], "energy_above_that_mixture_meV_per_atom": -6}, "structure": {"cell": {"a": 4.406, "b": 17.424, "c": 6.981}, "sites": [["Sr", "4a", 0, 0.1928, 0], ["Ca", "4a", 0, 0.0167, 0.2731], ["Zn", "4a", 0, 0.4113, 0.1219], ["Sb", "4a", 0, 0.165, 0.516], ["As", "4a", 0, 0.4427, 0.4902]], "relaxed_in": "r²SCAN+rVV10", "before_relaxation": {"source": "a calculated one from the Open Quantum Materials Database", "space_group": "Cmc2_1", "cell": {"a": 4.444, "b": 17.575, "c": 7.068}, "sites": [["Sr", "4a", 0, 0.1923, 0], ["Ca", "4a", 0, 0.0172, 0.2776], ["Zn", "4a", 0, 0.411, 0.1251], ["Sb", "4a", 0, 0.1658, 0.5169], ["As", "4a", 0, 0.4425, 0.4943]]}}, "notes_on_the_results": {"notes": ["Through its 4 As, Ca shares edges with 4 Ca, and corners with 4 Ca (Ca–As–Ca 140°). That count leaves out Sr, Zn and Sb.", "The formation energy is relative to fcc Sr (ferromagnetic in r²SCAN+rVV10, unlike the real metal; the moments lower that metal by about 8 meV per Sr atom), fcc Ca, hcp Zn, rhombohedral Sb and grey As.", "No moments survive from a start with parallel spins.", "The band gap is indirect, from Γ to the zone-boundary point k = (0, 1, 0). The least direct gap lies at a point near k = (0, 0.17, 0). Here k is in the reciprocal axes of the conventional cell."]}, "run_times": {"relaxation_and_ground_state": ["The learned potential PET-MAD, first guess at the structure, which DFT may not use (10 atoms): 9 s on 4 vCPUs (AMD EPYC).", "r²SCAN+rVV10 single point, 4 runs (10 atoms): from 12 s (48 k-points) to 31 s (192 k-points) on 4 vCPUs (AMD EPYC), summing to 89 s.", "r²SCAN+rVV10 relaxation (10 atoms, 80 k-points, 5 steps): 16 s on 16 vCPUs (AMD EPYC).", "r²SCAN+rVV10 single point with band energies (10 atoms, 120 k-points, bands at 119 k-points): 24 s on 16 vCPUs (AMD EPYC).", "r²SCAN+rVV10 single point with band energies, 2 runs (10 atoms, 120 k-points): 22 s (bands at 15 k-points) and 26 s (bands at 17 k-points) on 4 vCPUs (AMD EPYC).", "r²SCAN+rVV10+SOC single point with band energies, 2 runs (10 atoms, 48 k-points): 19 s (bands at 13 k-points) and 19 s (with a search for the band edges over many further k-points) on 16 vCPUs (AMD EPYC).", "Together these used 31 vCPU-minutes."]}}